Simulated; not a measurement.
{"material": "amorphous SiO₂/largely crystalline HfO₂ with an oxide layer of 75% P and 25% Pa", "family": "dipole layers between amorphous silica and largely crystalline hafnia", "design": {"dopant": "P", "codopant": "Pa", "share": 25}, "added_cations_1e14_per_cm2": {"P": 5.44, "Pa": 1.81}, "method": "Learned potentials made this structure. NEP89 quenched the two films, and PET-MAD relaxed them, and then, with every mass set to 25 u, melted the middle of the stack at 5000 K, held it at 3200 K for 4.5 ps, cooled it to 1400 K in 9 ps and then to 100 K, and relaxed it. r²SCAN at 500 eV (PAW, Γ point, dipole correction) then relaxed it for up to 12 steps, towards 0.12 eV/Å. Atoms tagged 0 stayed where the potentials put them, and those tagged 2 moved as one body. The undoped stacks' and crystalline oxides' values were calculated beforehand in the DFT code, with the same PAW files. A threshold shift is the vacuum step of a blank, which is the same stack with a layer of HfO₂, less this stack's. In trials with P alone, no chain of bonds joined the silica to the hafnia in 3 of 16 cells. The shift of such a cell is that of two separate faces with the oxide between them, and not of a bonded gate stack.", "check_against_measurements": "This method missed its check: for six elements, differences between mean shifts were 0.32 V off, where 0.25 was allowed and predicting no change gives 0.44. That supports a large change's direction, and not its size. The other quantities are unchecked. No measured shift was compared for P. No measured shift was compared for Pa.", "limits": "There is no silicon channel, gate metal or fixed charge, and the layer was put at the interface by hand. The potentials have no explicit long-range electrostatics. PET-MAD's energies favour large dipoles more than r²SCAN's do, so it probably exaggerates differences between layers. The slab's free faces can set its gap. The melt's height is fixed by an assumed volume for each oxide, which the added thickness mostly repeats.", "note": "This is one small glass. Its step scatters from glass to glass by 0.6 to 1.2 V, depending on the layer, so only the mean of many is a prediction. A state's shares are as the DFT code divides it among the atoms, and another division would give other shares.", "zero_of_the_shifts": "The blank only adds HfO₂ to HfO₂, which should shift nothing, yet its vacuum step lies 0.26 ± 0.05 V from that of the stack with no layer, for an unknown cause. So the zero of these shifts is unsure by about that much, and those from the blank were mostly more negative than the measured ones.", "threshold_shift_of_all_cells_V": {"mean": -0.594, "standard_error": 0.094, "cells": 126, "mean_from_the_stack_with_no_layer": -0.326}, "r2SCAN": {"vacuum_step_hafnia_less_silica_eV": -1.633, "slab_gap_eV": 2.594, "highest_filled_state_shares": {"O": 0.96, "Si": 0.0, "Hf": 0.03, "P": 0.0, "Pa": 0.0}, "lowest_empty_state_shares": {"O": 0.11, "Si": 0.0, "Hf": 0.01, "P": 0.0, "Pa": 0.88}, "threshold_shift_V": 0.219, "largest_force_left_eV_per_angstrom": 0.271, "dopants": {"P": {"effective_coordination_number": 3.89, "oxygen_bond_angstrom": 1.536, "share_of_its_oxygens_on_Si": 0.1, "share_of_its_oxygens_on_Hf": 0.52}, "Pa": {"effective_coordination_number": 5.87, "oxygen_bond_angstrom": 2.225, "share_of_its_oxygens_on_Si": 0.0, "share_of_its_oxygens_on_Hf": 0.67}}, "Si_O_Si_bridges": 47, "oxygens_on_one_Si": 2, "O_O_bonds": 0}, "structure_from_the_learned_potentials": {"cell_angstrom": [10.5, 10.5, 30.0], "elements": "O O O O O Si Si O Si Si Si O Si Si O O O Si O Si Si O O Si Si Si O O O O O Si O O O O O O O O Si O O O Si O O O O O O O O Si O O O Si Si O Si Si Si O Si O Si O O O O O Hf O O O Hf O Hf O O O O O O O Hf O O O Hf Hf O O O O Hf O O O O O O Hf Hf O Hf O Hf O O Hf O O Hf Hf O O Hf O Hf O Hf O Hf O Hf O O Hf O Hf O O Hf O O O O O O O Hf Hf P O O O Pa O O P O O P O O Pa O O O O O P O P O P O O O O", "tags": "1010110000001111001011010011000100110011101000010101110010110100101101102112222212121122122122212121111111122221112221122112111222121212212112111111111111111111111111111111", "positions_angstrom": [[9.91, 7.415, 10.624], [6.463, 9.793, 5.153], [8.364, 5.936, 12.132], [7.145, 3.904, 5.534], [5.691, 5.401, 12.266], [9.331, 0.783, 8.918], [5.062, 9.721, 5.991], [4.737, 3.018, 6.077], [2.286, 0.317, 6.071], [1.471, 7.931, 7.34], [6.609, 5.971, 8.426], [3.157, 4.156, 7.807], [2.143, 5.611, 11.712], [9.701, 5.9, 11.207], [1.227, 8.107, 8.906], [3.139, 4.546, 12.423], [5.326, 6.929, 8.052], [5.747, 4.28, 6.269], [2.571, 7.066, 12.244], [3.699, 2.698, 7.267], [0.302, 8.671, 10.091], [4.921, 3.279, 10.928], [3.79, 0.089, 5.435], [4.709, 4.144, 12.299], [8.681, 3.822, 6.102], [6.807, 9.943, 8.42], [9.896, 9.959, 9.688], [4.125, 8.508, 10.744], [4.597, 8.189, 5.881], [6.177, 4.528, 7.819], [0.676, 4.201, 8.446], [3.98, 2.254, 10.061], [8.748, 3.639, 7.722], [8.982, 10.395, 5.214], [0.549, 5.413, 11.983], [6.806, 5.95, 9.998], [1.889, 9.407, 6.782], [8.011, 6.479, 7.705], [9.752, 2.185, 9.635], [7.691, 0.732, 8.896], [2.151, 4.24, 9.074], [4.516, 2.015, 8.486], [4.39, 1.192, 13.792], [9.978, 0.842, 7.43], [9.97, 1.032, 5.814], [5.452, 10.163, 7.53], [8.366, 7.775, 5.391], [2.482, 2.888, 9.923], [2.732, 6.909, 7.087], [1.403, 9.141, 11.176], [0.962, 0.732, 5.206], [3.247, 9.626, 12.873], [3.782, 0.997, 11.064], [2.809, 8.567, 11.731], [9.45, 2.54, 5.455], [2.49, 1.681, 6.944], [6.498, 7.762, 11.905], [7.912, 9.303, 5.732], [5.687, 8.873, 11.087], [6.478, 9.072, 9.706], [9.066, 6.73, 6.446], [6.866, 6.235, 11.584], [4.341, 6.862, 6.742], [4.889, 5.607, 5.837], [4.283, 0.3, 12.458], [9.337, 5.275, 5.764], [9.738, 3.684, 8.992], [5.72, 10.181, 12.043], [0.046, 7.358, 6.776], [2.36, 5.493, 10.082], [9.334, 4.785, 10.088], [7.828, 9.237, 7.366], [9.592, 9.388, 23.307], [5.507, 4.023, 20.219], [9.323, 5.639, 21.076], [0.205, 0.638, 23.028], [6.924, 7.637, 24.398], [5.772, 2.387, 24.837], [4.333, 2.386, 23.318], [2.964, 9.379, 24.78], [9.272, 2.726, 21.138], [0.52, 5.888, 24.843], [3.457, 3.648, 18.558], [5.773, 5.891, 24.837], [0.603, 2.603, 18.605], [3.428, 10.44, 16.542], [6.924, 4.138, 24.403], [2.963, 5.882, 24.791], [0.254, 0.806, 20.305], [0.206, 4.136, 23.031], [9.589, 2.388, 23.31], [1.979, 7.363, 20.836], [2.927, 0.636, 22.832], [5.453, 4.136, 23.021], [2.964, 2.378, 24.796], [9.596, 0.582, 14.956], [9.591, 5.888, 23.306], [5.101, 9.275, 18.709], [0.52, 2.385, 24.847], [4.678, 1.421, 18.505], [4.066, 1.968, 21.08], [6.848, 8.997, 20.522], [0.141, 7.694, 19.862], [5.349, 0.319, 20.073], [8.532, 7.651, 20.552], [4.338, 9.418, 21.225], [0.418, 9.637, 19.178], [5.454, 7.634, 23.012], [4.335, 5.884, 23.317], [2.93, 7.624, 22.832], [8.211, 2.391, 24.775], [5.264, 7.687, 20.268], [9.332, 9.41, 21.212], [1.691, 2.856, 20.857], [1.672, 7.633, 24.417], [1.671, 4.133, 24.423], [8.18, 4.138, 22.818], [1.606, 9.35, 21.012], [3.385, 4.064, 20.531], [8.18, 0.642, 22.818], [6.921, 0.638, 24.401], [4.546, 2.543, 15.877], [2.176, 0.842, 20.893], [8.211, 9.388, 24.768], [0.15, 4.038, 20.133], [8.998, 0.115, 18.7], [8.7, 0.788, 20.607], [2.928, 4.125, 22.839], [0.521, 9.385, 24.844], [4.337, 9.384, 23.309], [6.886, 1.532, 20.251], [1.673, 0.634, 24.419], [6.71, 1.711, 14.788], [0.208, 7.638, 23.023], [7.4, 4.477, 20.867], [5.773, 9.388, 24.831], [8.212, 5.891, 24.77], [2.375, 0.066, 18.938], [8.182, 7.635, 22.816], [6.865, 6.39, 20.825], [7.806, 4.052, 19.027], [5.451, 0.638, 23.016], [8.66, 0.935, 16.803], [3.517, 8.815, 17.653], [5.332, 2.182, 14.582], [7.044, 1.853, 17.418], [9.584, 7.618, 16.307], [10.418, 4.808, 18.147], [2.832, 1.798, 17.185], [3.196, 7.663, 19.336], [0.718, 9.176, 15.113], [5.71, 6.531, 17.036], [1.637, 1.082, 14.996], [0.348, 0.322, 17.007], [8.232, 8.071, 17.005], [5.748, 6.592, 18.552], [1.64, 5.342, 20.497], [5.918, 3.309, 18.186], [1.32, 6.754, 15.485], [1.433, 3.451, 16.479], [1.273, 8.417, 17.428], [8.384, 7.816, 18.478], [7.124, 7.103, 16.451], [0.194, 3.495, 17.388], [9.482, 2.855, 16.715], [0.668, 7.902, 16.086], [4.072, 6.058, 21.199], [0.498, 0.242, 15.44], [5.216, 3.445, 13.669], [4.606, 7.457, 16.515], [5.679, 5.098, 16.59], [7.911, 9.46, 16.551]]}, "structure_after_r2SCAN": {"cell_angstrom": [10.5, 10.5, 30.0], "elements": "O O O O O Si Si O Si Si Si O Si Si O O O Si O Si Si O O Si Si Si O O O O O Si O O O O O O O O Si O O O Si O O O O O O O O Si O O O Si Si O Si Si Si O Si O Si O O O O O Hf O O O Hf O Hf O O O O O O O Hf O O O Hf Hf O O O O Hf O O O O O O Hf Hf O Hf O Hf O O Hf O O Hf Hf O O Hf O Hf O Hf O Hf O Hf O O Hf O Hf O O Hf O O O O O O O Hf Hf P O O O Pa O O P O O P O O Pa O O O O O P O P O P O O O O", "tags": "1010110000001111001011010011000100110011101000010101110010110100101101102112222212121122122122212121111111122221112221122112111222121212212112111111111111111111111111111111", "positions_angstrom": [[9.888, 7.385, 10.613], [6.463, 9.793, 5.153], [8.346, 5.911, 12.138], [7.145, 3.904, 5.534], [5.65, 5.408, 12.206], [9.337, 0.773, 8.921], [5.062, 9.721, 5.991], [4.737, 3.018, 6.077], [2.286, 0.317, 6.071], [1.471, 7.931, 7.34], [6.609, 5.971, 8.426], [3.157, 4.156, 7.807], [2.126, 5.563, 11.722], [9.683, 5.874, 11.209], [1.221, 8.092, 8.904], [3.12, 4.488, 12.434], [5.326, 6.929, 8.052], [5.747, 4.28, 6.269], [2.569, 7.003, 12.276], [3.699, 2.698, 7.267], [0.284, 8.64, 10.088], [4.884, 3.213, 10.928], [3.79, 0.089, 5.435], [4.695, 4.137, 12.254], [8.681, 3.822, 6.102], [6.807, 9.943, 8.42], [9.896, 9.939, 9.679], [4.118, 8.46, 10.781], [4.597, 8.189, 5.881], [6.177, 4.528, 7.819], [0.676, 4.201, 8.446], [3.942, 2.215, 10.034], [8.748, 3.639, 7.722], [8.982, 10.395, 5.214], [0.533, 5.372, 11.971], [6.819, 5.972, 9.994], [1.889, 9.407, 6.782], [8.011, 6.479, 7.705], [9.767, 2.175, 9.632], [7.698, 0.73, 8.89], [2.148, 4.229, 9.071], [4.516, 2.015, 8.486], [4.079, 1.328, 13.597], [9.978, 0.842, 7.43], [9.97, 1.032, 5.814], [5.452, 10.163, 7.53], [8.366, 7.775, 5.391], [2.456, 2.867, 9.905], [2.732, 6.909, 7.087], [1.385, 9.073, 11.183], [0.962, 0.732, 5.206], [3.186, 9.585, 12.878], [3.714, 0.899, 10.944], [2.782, 8.498, 11.746], [9.45, 2.54, 5.455], [2.49, 1.681, 6.944], [6.511, 7.774, 11.914], [7.912, 9.303, 5.732], [5.67, 8.877, 11.111], [6.447, 9.111, 9.727], [9.066, 6.73, 6.446], [6.862, 6.244, 11.58], [4.341, 6.862, 6.742], [4.889, 5.607, 5.837], [4.161, 0.272, 12.379], [9.337, 5.275, 5.764], [9.739, 3.672, 8.991], [5.64, 10.184, 12.084], [0.046, 7.358, 6.776], [2.372, 5.467, 10.095], [9.316, 4.769, 10.083], [7.828, 9.237, 7.366], [8.793, 9.845, 22.917], [4.748, 4.487, 19.874], [8.552, 6.111, 20.692], [-0.594, 1.095, 22.637], [6.125, 8.095, 24.008], [4.974, 2.845, 24.447], [3.534, 2.843, 22.927], [2.165, 9.837, 24.39], [8.483, 3.196, 20.728], [-0.279, 6.346, 24.453], [2.744, 3.983, 18.186], [4.974, 6.348, 24.447], [-0.107, 2.973, 18.163], [2.749, 10.741, 16.197], [6.126, 4.596, 24.013], [2.164, 6.34, 24.401], [-0.553, 1.247, 19.932], [-0.593, 4.594, 22.64], [8.791, 2.846, 22.92], [1.208, 7.824, 20.403], [2.128, 1.094, 22.442], [4.654, 4.593, 22.631], [2.165, 2.836, 24.406], [8.919, 0.944, 14.478], [8.792, 6.346, 22.916], [4.33, 9.632, 18.284], [-0.278, 2.843, 24.457], [3.968, 1.794, 18.134], [3.246, 2.466, 20.716], [6.058, 9.478, 20.091], [-0.635, 8.187, 19.421], [4.627, 0.656, 19.666], [7.785, 8.12, 20.161], [3.562, 9.836, 20.822], [-0.353, 10.138, 18.724], [4.655, 8.092, 22.622], [3.537, 6.341, 22.926], [2.131, 8.081, 22.441], [7.413, 2.849, 24.385], [4.499, 8.091, 19.856], [8.537, 9.865, 20.848], [0.862, 3.336, 20.455], [0.874, 8.091, 24.026], [0.872, 4.59, 24.033], [7.382, 4.595, 22.428], [0.865, 9.814, 20.526], [2.6, 4.504, 20.124], [7.381, 1.099, 22.428], [6.122, 1.096, 24.01], [4.078, 2.719, 15.645], [1.374, 1.336, 20.507], [7.413, 9.846, 24.378], [-0.647, 4.481, 19.661], [8.204, 0.493, 18.318], [7.915, 1.239, 20.195], [2.129, 4.583, 22.449], [-0.277, 9.843, 24.454], [3.538, 9.842, 22.919], [6.081, 1.986, 19.868], [0.874, 1.091, 24.028], [6.238, 1.508, 14.861], [-0.59, 8.096, 22.632], [6.631, 4.965, 20.511], [4.974, 9.845, 24.44], [7.414, 6.349, 24.38], [1.565, 0.685, 18.524], [7.384, 8.093, 22.425], [6.095, 6.876, 20.443], [7.054, 4.531, 18.691], [4.652, 1.095, 22.625], [7.848, 1.264, 16.313], [2.856, 9.036, 17.135], [4.976, 2.214, 14.509], [6.44, 2.318, 17.213], [8.942, 7.874, 16.019], [9.643, 5.144, 17.635], [2.123, 2.1, 16.853], [2.449, 8.075, 18.911], [-0.058, 9.475, 14.714], [5.054, 6.827, 16.622], [0.965, 1.344, 14.731], [-0.498, 0.585, 16.612], [7.559, 8.351, 16.617], [5.004, 6.977, 18.133], [0.845, 5.798, 20.013], [5.204, 3.671, 17.916], [0.674, 7.093, 15.09], [0.741, 3.763, 16.048], [0.633, 8.779, 17.012], [7.584, 8.16, 18.104], [6.484, 7.349, 16.045], [-0.524, 3.819, 16.919], [8.786, 3.153, 16.235], [-0.004, 8.22, 15.703], [3.276, 6.514, 20.8], [-0.244, 0.542, 15.054], [5.289, 3.422, 13.596], [3.98, 7.746, 16.015], [4.996, 5.377, 16.241], [7.263, 9.725, 16.116]]}, "run_times": ["melt and quench of 2 cells with the learned potential PET-MAD, 64 runs (172 atoms): 2,131 to 17,304 s each on 4 vCPUs (AMD EPYC, Intel Xeon).", "r²SCAN relaxation, 128 runs (172 atoms): 285 to 2,963 s each on 16 vCPUs (AMD EPYC, Intel Xeon).", "HSE06 single point, 4 runs (172 atoms): 396 to 627 s each on 16 vCPUs (AMD EPYC)."]}